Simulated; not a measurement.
{"formula": "Mg2Pd5Al", "space_group": "Pbam", "property": "electric field gradients and quadrupole couplings", "method": {"name": "r²SCAN", "program": "our DFT code", "known_error": "In our tests on 74 crystals, 83 quadrupole couplings of various elements lay typically 10% from the measured ones, and within 25% four times in five, though small ones can be far off."}, "notes": ["The gradients are for atoms at rest. Vzz is the tensor's principal value of largest size. A coupling is the size of eQVzz/h, for the isotope's tabulated quadrupole moment Q (Stone, IAEA, INDC(NDS)-0833, 2021). A site's number counts its element's sites in the structure's order."], "caution": "Some of these results are doubtful; see the notes after them.", "structure": {"cell": {"a": 5.441, "b": 10.603, "c": 4.13}, "sites": [["Mg", "4g", 0.1677, 0.1401, 0], ["Pd", "2b", 0, 0, 0.5], ["Pd", "4g", 0.1795, 0.3942, 0], ["Pd", "4h", 0.0857, 0.7377, 0.5], ["Al", "2d", 0, 0.5, 0.5]], "relaxed_in": "r²SCAN", "starting_structure": "a calculated one from the Alexandria database"}, "values": {"sites": {"Mg": {"Vzz_1e21_V_per_m2": 0.24, "asymmetry": 0.38, "isotope": "25Mg", "quadrupole_coupling_size_MHz": 1.16, "highest_NQR_line_MHz": 0.337}, "Pd1": {"Vzz_1e21_V_per_m2": -5.87, "asymmetry": 0.5, "isotope": "105Pd", "quadrupole_coupling_size_MHz": 93.7, "highest_NQR_line_MHz": 26.9}, "Pd2": {"Vzz_1e21_V_per_m2": -3.88, "asymmetry": 0.3, "isotope": "105Pd", "quadrupole_coupling_size_MHz": 61.9, "highest_NQR_line_MHz": 18.3}, "Pd3": {"Vzz_1e21_V_per_m2": -5.85, "asymmetry": 0.1, "isotope": "105Pd", "quadrupole_coupling_size_MHz": 93.3, "highest_NQR_line_MHz": 27.9}, "Al": {"Vzz_1e21_V_per_m2": 1.41, "asymmetry": 0.19, "Vzz_axis": "at 79° to its shortest bond (to Pd)", "isotope": "27Al", "quadrupole_coupling_size_MHz": 5.0, "highest_NQR_line_MHz": 1.49}}}, "ground_state": {"method": "r²SCAN", "program": "our DFT code", "energy_above_hull_meV_per_atom": 0, "magnetic_order": "none"}, "notes_on_the_results": {"notes": ["By Löwdin's projections, Al's p orbital along the axis of Vzz holds 0.80 electrons, and the two across it 0.83 each on average. These counts move charge from anions to cations, so they compare only between sites with like neighbours, and to about 0.03 electron. In our tests an imbalance of under 0.2 electron followed the gradient poorly.", "The gradient at Pd1, Pd2 and Pd3 is what is left of large parts that cancel. In our repeats of gradients over 0.3 × 10²¹ V/m² that passed our other checks, our DFT code's and VASP's sizes differed by over a quarter at 3 of 36 sites of Pd and 12 of 55 of Pt.", "At Mg, Pd1, Pd2 and Pd3, a coarser mesh of k-points may change the gradient by up to a quarter, or by 0.04 × 10²¹ V/m² where it is small."]}, "run_times": {"this_property": ["Our DFT code, r²SCAN single point with electric field gradients, 2 runs (16 atoms): 12 s (378 k-points) and 17 s (780 k-points) on 16 vCPUs (AMD EPYC).", "Our DFT code, r²SCAN single point (16 atoms, 378 k-points): 25 s on 16 vCPUs (AMD EPYC).", "Together these used 14 vCPU-minutes."]}}